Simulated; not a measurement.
{"formula": "Ba2MgAg6Al", "space_group": "R-3m", "property": "orbital make-up of the electronic states", "method": {"name": "r²SCAN, with Löwdin's projections of the states", "program": "our DFT code", "known_error": "In our tests on 61 crystals, our DFT code and VASP agreed within 0.05 eV on a centre and 1 point on a share nine times in ten, but another choice of orbitals often changes a share by 10 to 60% of itself, and typically moves a centre by 0.1 eV, or by 0.3 for an early metal's d and 0.7 for a metal's p."}, "notes": ["Our DFT code projects the states on free atoms' orbitals, made orthogonal by Löwdin's method, and our own script averages over energy, so counts and shares are approximate.", "A shell's centre is the mean energy of the middle 80% of its filled states, over all its element's atoms, and its marks are the means around their 10% and 90% points. Its count includes its share of the bonds, so a formally empty shell has one too.", "Energies are from the Fermi level, and states are counted down to −12 eV, or −17 for Ba 5p and Al 3p. A shell may have gaps between its marks, so its centre is a mean and needn't be a level. Weight in a distant band can pull a mark far out, and the centre too.", "Densities of states are of both spins, and are converged to about 5%, except beside narrow peaks and in dips. Those at the Fermi level are averaged over about 0.1 eV, so beside a steep edge they take in its tail.", "The empty d shell of Ba is projected on for the shares, and not for the counts.", "The d shell of Ba is wide enough to take in part of the neighbours' states, so its weight at the Fermi level can be too high.", "These states are calculated without spin–orbit coupling, which would split Ba 5p."], "caution": "Some of these results are doubtful; see the notes after them.", "values": {"filled_shells": {"Ba 5p": {"electrons_per_atom": 6.0, "centre_eV": -14.41, "lower_mark_eV": -14.5, "upper_mark_eV": -14.3}, "Ag 4d": {"electrons_per_atom": 9.9, "centre_eV": -5.07, "lower_mark_eV": -6.0, "upper_mark_eV": -4.3}, "Al 3p": {"electrons_per_atom": 3.0, "centre_eV": -2.47, "lower_mark_eV": -6.0, "upper_mark_eV": -0.6}}, "states_at_the_fermi_level_per_eV_per_atom": 0.48, "mean_states_per_eV_per_atom_in_ranges_from_the_fermi_level": {"−1.5 to 0 eV": 0.33, "−0.3 to 0 eV": 0.47, "0 to 0.3 eV": 0.47, "0 to 1.5 eV": 0.52}, "shares_at_the_fermi_level_percent": {"Ba 5d": 38, "Al 3p": 11, "Ag 4d": 5, "the rest": 46}, "states_at_the_fermi_level_per_eV_per_atom_of_its_element": {"Ba 5d": 0.92, "Ag 4d": 0.04, "Al 3p": 0.51}}, "structure": {"cell": {"a": 6.977, "c": 18.504}, "sites": [["Ba", "6c", 0, 0, 0.2871], ["Mg", "3a", 0, 0, 0], ["Ag", "18h", 0.1347, 0.8653, 0.1197], ["Al", "3b", 0, 0, 0.5]], "relaxed_in": "r²SCAN", "starting_structure": "a calculated one from the Alexandria database"}, "ground_state": {"method": "r²SCAN", "program": "our DFT code", "energy_above_hull_meV_per_atom": 89, "magnetic_order": "none"}, "notes_on_the_results": {"notes": ["Within 1.5 eV of the Fermi level the density of states, per eV and atom and averaged over about 0.1 eV, is highest (0.67) at +0.85 eV. Within 1.5 eV of the Fermi level it is lowest (0.087) at −1.45 eV.", "The rest of the states lies in shells that aren't named, such as most elements' outer s, or in no orbital, as between the atoms. At the Fermi level it is so large that the named shells are a poor description. Most metals' empty p shells aren't projected on, so their neighbours' counts and shares take in part of that weight."]}, "run_times": {"this_property": ["Our DFT code, r²SCAN single point with density of states, 2 runs (10 atoms, 6×6×6 k-mesh, 12×12×12 k-mesh for the density of states): 34 to 40 s each on 16 vCPUs (Intel Xeon).", "Of these, the runs added for the analysis of the shells (methods run: r²SCAN) used 9.1 vCPU-minutes.", "Of these, the runs added for the analysis of the Fermi level (methods run: r²SCAN) used 11 vCPU-minutes.", "A calculation may also rest on runs that weren't added for it."]}}